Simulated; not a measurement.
{"step": "Ru(Me-amd)2(CO)2* + O* → Ru(Me-amd)2(CO)* + CO2*", "abbreviations": {"Me-amd": "N,N'-dimethylacetamidinate, C4H9N2"}, "face": "Ru(10-11)", "about": "Part of a network of reactions for the thermal atomic layer deposition of Ru on itself. The slab was cut from the crystal at rev-vdW-DF2's lattice (a = 2.711, c = 4.276 Å), and is 6.5 Å thick, with its lowest 50% of atoms held. In rev-vdW-DF2 its surface energy is 10% above that of the lowest face that was tried, (0001). In rev-vdW-DF2's tests of this slab with Cl, CO and an adatom, a finer k-mesh than the energies' moved an energy of adsorption by up to 0.02 eV (1.0%), a wider cell (where the site was the same) by 0.008 eV (0.4%), and more held layers by 0.09 eV (4.8%), where the percentages are of those energies' mean size.", "method": "Plane-wave PAW DFT in our DFT code. rev-vdW-DF2 made the structures and vibrations, from starts that learned potentials proposed, and r²SCAN+rVV10, optB88-vdW and RPBE are single points on those structures. optB88-vdW is close kin to rev-vdW-DF2, so their agreement shows little, and RPBE has no dispersion, so it binds large fragments too weakly. A star marks what is adsorbed. Each fragment is alone in its cell on a clean face, where a film that grows is crowded and rough. Energies are electronic, with no zero-point energy unless they say so. The slab is Ru96, with its lowest 48 atoms held, in a cell of 1.59 nm² by 25 Å, with a dipole correction. Its k-mesh is 2×2 shifted for structures and 2×2 shifted for energies, which are extrapolated from a Gaussian smearing of 0.2 eV. Each energy had a search for lower electronic states. rev-vdW-DF2's also tested for a magnet, and the other methods have spin only where it found one. Wavenumbers are with the slab held still, so by the reduced mass the stretch of a bond to one of its atoms is too low, by up to about half where that atom is much the lighter. Reactants and products are each at their lowest found, and apart, from runs that aren't among those timed here. For a metal complex that any cycle doses, a whole silane, H2, O2, O3 and N2O, that is only among the forms in which it lands from the gas. Atoms count as bonded within 1.22 times the sum of their covalent radii plus 0.1 Å, and hollows of different stacking aren't told apart.", "search": "The learned potential PET-MAD began 36 scans and 80 guesses with the bonds half made, and refined the lowest. Another learned potential climbed from 32 copies of the lowest tops. DFT tried 1 of the lowest paths, and a lower one may exist. Moves between sites and conformers are taken to be faster than the step. One calculator jumped between all these structures, which is the likely cause of any warning on its trajectory's energy.", "known_errors": ["Against 15 barriers of small molecules on Ru, Rh, Ir and NiAl, derived from measurements (three are those of functionals that match molecular beams, one of them RPBE), the mean absolute error was 0.41 eV (46% of the mean size) in rev-vdW-DF2, 0.50 (55%) in r²SCAN+rVV10, 0.35 (39%) in optB88-vdW and 0.16 (18%) in RPBE. On average rev-vdW-DF2 put the 7 from the gas 0.56 eV (77%) too low, the 5 splittings on the surface 0.29 eV (31%) too low and the 3 recombinations 0.28 eV (22%) too high. In rev-vdW-DF2, 29 differences between them of over 0.2 eV (0.87 on average) were 58% off, and 86% had the right sign. So rev-vdW-DF2 missed our pass mark (0.2 eV and 25%, with differences under 50% off and 85% right in sign). RPBE met it. Trends between faces are barely tested. No measured case had a halogen, a precursor or a large ligand, or was on Mo or a silicide.", "In all 26 whole reactions that were checked against tabulated enthalpies (of metal halides, carbonyls and RuO₄), all four methods put the way from the gaseous precursor to the film too far uphill, by a mean 1.6 to 1.9 eV a molecule (47% to 57% of the mean size). Their spread doesn't show this error, and how it's shared among the steps is unknown.", "A random 162 steps were searched again on PET-MAD alone, about three times as hard and from another seed. In rev-vdW-DF2 its top was over 0.1 eV lower (about 14% of a typical barrier) in 24, and that much higher in 11. Only 10 of the lower ones were converged saddles that lead to the products, and those were at most 0.5 eV lower.", "As a test of the program alone, VASP made r²SCAN+rVV10 single points on the same structures for 1099 steps of smaller fragments without spin. Its barriers differed from our DFT code's by a mean 0.004 eV (0.6% of their mean size), and by at most 0.03."], "outcome": "On the lowest proposed path DFT couldn't converge this step's saddle, so the barrier is only an estimate, which may be too high or too low. The top is no stationary point: DFT relaxed it with its reacting coordinates held where PET-MAD's path was highest, and with springs on any other bond within the adsorbate that was about to part. ", "reaction_energy_eV": {"rev-vdW-DF2": 0.34, "r²SCAN+rVV10": 0.27, "optB88-vdW": 0.4, "RPBE": 0.35, "range": "0.13 eV, 38% of their mean size (0.13 eV without RPBE)", "signs": "agree"}, "in_rev-vdW-DF2": {"apart": {"Ru(Me-amd)2(CO)2*": "Ru to 4 Ru; N to 1 Ru (×3); C to 1 Ru (×2); N to 2 Ru", "O*": "O to 3 Ru", "Ru(Me-amd)2(CO)*": "Ru to 4 Ru; N to 1 Ru (×4); C to 1 Ru (×2)", "CO2*": "O to 1 Ru; C to 2 Ru; O to 2 Ru"}, "at_the_top": {"bonds_to_the_slab_Å": {"Ru1–Ru(s)": [2.62, 2.76, 2.81, 2.88], "N6–Ru(s)": [2.12], "C7–Ru(s)": [2.1], "N12–Ru(s)": [2.12], "N21–Ru(s)": [2.1], "N27–Ru(s)": [2.1], "C34–Ru(s)": [2.08, 2.11], "O36–Ru(s)": [1.97, 2.04]}, "own_bonds_Å": {"Ru1–N6": 2.08, "C2–N6": 1.47, "N6–C7": 1.47, "C7–C8": 1.51, "Ru1–N12": 2.08, "C7–N12": 1.47, "N12–C13": 1.46, "C17–N21": 1.47, "N21–C22": 1.3, "C22–C23": 1.51, "Ru1–N27": 2.16, "C22–N27": 1.41, "N27–C28": 1.49, "Ru1–C32": 1.87, "C32–O33": 1.17, "C34–O35": 1.19, "C34–O36": 1.75}, "bader_charge_e": -1.52, "bader_charges_e": {"Ru1": 0.72, "C2": 0.3, "N6": -0.94, "C7": 0.44, "C8": 0.01, "N12": -0.96, "C13": 0.32, "C17": 0.31, "N21": -1.11, "C22": 0.95, "C23": 0.01, "N27": -0.98, "C28": 0.27, "C32": 0.85, "O33": -1.12, "C34": 0.88, "O35": -1.11, "O36": -0.82}, "work_function_eV": {"clean": 5.2, "with_it": 4.26}, "d_band_centre_of_the_bonded_atoms_when_clean_eV": -1.38, "largest_move_of_a_slab_atom_Å": 0.18}}, "notes": ["Whatever has over nine atoms other than H is in a wider cell than the rest. Each energy is taken against its own cell's clean slab."], "run_times": ["a search for a fragment's poses with the learned potential PET-MAD (131 atoms): 1,609 s on 16 vCPUs (AMD EPYC).", "a search for a step's saddles with the learned potential PET-MAD (132 atoms): 5,221 s on 16 vCPUs (AMD EPYC).", "rev-vdW-DF2 search for a saddle and its ends in our DFT code, with the learned potential PET-MAD choosing the steps, 2 runs (132 atoms): 1,428 to 4,514 s each on 16 vCPUs (AMD EPYC, Intel Xeon).", "rev-vdW-DF2 relaxation of a slab in our DFT code (96 atoms): 107 s on 16 vCPUs (Intel Xeon).", "rev-vdW-DF2 single point on a slab in our DFT code, with a search for lower electronic states, 3 runs (96 to 132 atoms): 45 to 697 s each on 16 vCPUs (AMD EPYC, Intel Xeon).", "r²SCAN+rVV10 single point on a slab in our DFT code, with a search for lower electronic states, 2 runs (96 to 132 atoms): 422 to 964 s each on 16 vCPUs (Intel Xeon).", "optB88-vdW single point on a slab in our DFT code, with a search for lower electronic states, 2 runs (96 to 132 atoms): 58 to 146 s each on 16 vCPUs (AMD EPYC, Intel Xeon).", "RPBE single point on a slab in our DFT code, with a search for lower electronic states, 2 runs (96 to 132 atoms): 39 to 71 s each on 16 vCPUs (AMD EPYC).", "searches for saddles and their ends with a learned potential, and not DFT (132 atoms): 23 s on one shared H100.", "rev-vdW-DF2 force constants of an adsorbate by finite differences in our DFT code, 6 runs (132 atoms): 1,441 to 3,703 s each on 16 vCPUs (AMD EPYC, Intel Xeon)."]}